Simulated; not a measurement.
{"formula": "Sr3Pd2Zn", "space_group": "Pnma", "property": "plasma frequency and Fermi velocity", "method": {"name": "r²SCAN", "program": "The DFT code and BoltzTraP2 26.3.1", "known_error": "In our tests on 28 metals, its plasma frequencies missed the measured ones by 13% in the median and were mostly too high, most of all in the magnets Fe and FeSn, at 1.7 and 2.6 times the measured."}, "notes": ["BoltzTraP2 interpolated the bands from 990 irreducible k-points. The sums over the Fermi surface are at 300 K, without spin–orbit coupling. The plasma frequency is Drude's, unscreened. All electrons are taken to have one mean free path λ, which isn't calculated. Correlations that make electrons heavier are left out."], "structure": {"cell": {"a": 12.391, "b": 4.416, "c": 12.683}, "sites": [["Sr", "4c", 0.0622, 0.25, 0.1208], ["Sr", "4c", 0.1984, 0.25, 0.8074], ["Sr", "4c", 0.3786, 0.25, 0.0573], ["Pd", "4c", 0.3005, 0.25, 0.4817], ["Pd", "4c", 0.4627, 0.25, 0.8185], ["Zn", "4c", 0.1274, 0.25, 0.3684]], "relaxed_in": "r²SCAN", "starting_structure": "a calculated one from the Alexandria database"}, "values": {"plasma_frequency_eV": 1.96, "rms_fermi_velocity_1e5_m_per_s": 2.92, "resistivity_times_mean_free_path_1e-16_ohm_m2": 40.7, "lowest_plasma_frequency_eV": 1.93, "highest_plasma_frequency_eV": 2.02, "resistivity_times_mean_free_path_along_best_axis_1e-16_ohm_m2": 40.2, "resistivity_times_mean_free_path_along_worst_axis_1e-16_ohm_m2": 41.5}, "ground_state": {"method": "r²SCAN", "program": "dft", "energy_above_hull_meV_per_atom": 10, "magnetic_order": "none"}, "notes_on_the_results": {"notes": ["The plasma frequency is 2.02 eV along b, 1.93 along a and 1.93 along c, with a root mean square of 1.96. On their own k-mesh, these sums have 0.50 states per eV and atom at the Fermi level.", "The resistivity times λ is 40.2 × 10⁻¹⁶ Ω m² along c, 40.5 along a and 41.5 along b, with a harmonic mean of 40.7."]}, "run_times": {"this_property": ["r²SCAN single point with band energies, 10 runs (24 atoms, 84 k-points): from 15 s (bands at 28 k-points) to 2.6 min (bands at 396 k-points) on 16 vCPUs, summing to 14 min.", "BoltzTraP2, band interpolation and Boltzmann transport, 5 runs (24 atoms): from 2 s (8 bands, 28 irreducible k-points) to 7 s (9 bands, 990 irreducible k-points) on 4 vCPUs (Intel Xeon), summing to 17 s.", "Together these used 3.7 vCPU-hours."]}}